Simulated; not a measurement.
{"formula": "Na3LiTe2", "space_group": "P-4m2", "property": "spin–orbit splittings at the band edges", "method": {"name": "r²SCAN with spin–orbit coupling", "program": "dft", "known_error": "In our tests on 11 semiconductors with no atom heavier than tellurium, r²SCAN's split-off energies were typically 5% under the measured ones (in Carrier and Wei, arXiv:cond-mat/0403409), while its gaps are usually too narrow, and its spin splittings have had only one test against measurement (Sakano et al., arXiv:1205.3005)."}, "notes": ["The bands, and so the gap, were made self-consistent with spin–orbit coupling, with no atom moved.", "The remaining notes are on the crystal's structure and ground state.", "The gap in r²SCAN+rVV10 is typically 20 to 30% too narrow, by our tests.", "With spin–orbit coupling a gap in r²SCAN+rVV10 is usually too narrow, so it needn't be nearer the real one than the gap without."], "structure": {"cell": {"a": 5.006, "c": 7.081}, "sites": [["Na", "1a", 0, 0, 0], ["Na", "1b", 0.5, 0.5, 0], ["Na", "1c", 0.5, 0.5, 0.5], ["Li", "1d", 0, 0, 0.5], ["Te", "2g", 0, 0.5, 0.2623]], "relaxed_in": "r²SCAN+rVV10", "starting_structure": "a calculated one from the Open Quantum Materials Database"}, "values": {"r²SCAN_gap_without_the_coupling_eV": 2.9, "r²SCAN_gap_with_the_coupling_eV": 2.66, "valence_top_at": "Γ", "conduction_bottom_at": "Γ", "valence_spin_splitting_meV": 0, "conduction_spin_splitting_meV": 0, "conduction_spin_splitting_coefficient_α_eV_Å": "under 0.05"}, "ground_state": {"method": "r²SCAN+rVV10", "program": "dft", "energy_above_hull_meV_per_atom": 40, "magnetic_order": "none"}, "notes_on_the_results": {"notes": ["Without the coupling, the valence edge at Γ has three levels within 4.9 meV. With it, the second pair of levels there lies 2.8 meV lower than the first, and the third 749 meV lower. The closest fit to one threefold level has a split-off energy of 747 meV. That doesn't count as a value, since without the coupling another level lies 768 meV lower, and the coupling here may be strong enough to mingle the two.", "Without the coupling, the conduction edge isn't a threefold level that lies clear of the other bands, so it gets no split-off energy.", "Spins at the valence edge: the band's two branches lie within 1 meV of each other. At Γ the level is fourfold, or nearly, so no one linear coefficient describes it.", "Spins at the conduction edge: the band's two branches lie within 1 meV of each other. Near Γ they have no splitting that is linear in k, or one with a coefficient under 0.05 eV Å."]}, "run_times": {"this_property": ["r²SCAN single point, 2 runs (6 atoms): 11 s (64 k-points) and 14 s (216 k-points) on 4 vCPUs (Intel Xeon).", "r²SCAN single point with band energies, 2 runs (6 atoms, 64 k-points): 8 s (bands at 3 k-points) and 12 s (bands at 39 k-points) on 4 vCPUs (Intel Xeon).", "r²SCAN+SOC single point with band energies (6 atoms, 64 k-points, with a search for the band edges over many further k-points): 14 s on 16 vCPUs (Intel Xeon).", "Together these used 6.7 vCPU-minutes."]}}